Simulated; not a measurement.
{"formula": "Mg3Cu2Al7", "space_group": "R-3m", "property": "electric field gradients and quadrupole couplings", "method": {"name": "r²SCAN", "program": "dft", "known_error": "In our tests on 74 crystals, 83 quadrupole couplings of various elements lay typically 10% from the measured ones, and within 25% four times in five, though small ones can be far off."}, "notes": ["The gradients are for atoms at rest. Vzz is the tensor's principal value of largest size. A coupling is the size of eQVzz/h, for the isotope's tabulated quadrupole moment Q (Stone, IAEA, INDC(NDS)-0833, 2021). A site's number counts its element's sites in the structure's order."], "values": {"sites": {"Mg1": {"Vzz_1e21_V_per_m2": 0.39, "asymmetry": 0.0, "isotope": "25Mg", "quadrupole_coupling_size_MHz": 1.88, "highest_NQR_line_MHz": 0.565}, "Mg2": {"Vzz_1e21_V_per_m2": -0.11, "asymmetry": 0.0, "isotope": "25Mg", "quadrupole_coupling_size_MHz": 0.517, "highest_NQR_line_MHz": 0.155}, "Cu": {"Vzz_1e21_V_per_m2": -1.79, "asymmetry": 0.0, "Vzz_axis": "along c", "isotope": "63Cu", "quadrupole_coupling_size_MHz": 9.51, "highest_NQR_line_MHz": 4.76}, "Al1": {"Vzz_1e21_V_per_m2": -1.62, "asymmetry": 0.0, "isotope": "27Al", "quadrupole_coupling_size_MHz": 5.74, "highest_NQR_line_MHz": 1.72}, "Al2": {"Vzz_1e21_V_per_m2": 1.31, "asymmetry": 0.49, "isotope": "27Al", "quadrupole_coupling_size_MHz": 4.63, "highest_NQR_line_MHz": 1.33}}}, "structure": {"cell": {"a": 5.385, "c": 24.589}, "sites": [["Mg", "3a", 0, 0, 0], ["Mg", "6c", 0, 0, 0.1431], ["Cu", "6c", 0, 0, 0.334], ["Al", "3b", 0, 0, 0.5], ["Al", "18h", 0.1647, 0.8353, 0.2541]], "relaxed_in": "r²SCAN", "starting_structure": "a guess, made by putting other elements into another crystal's structure, and relaxing or resizing it with learned potentials"}, "ground_state": {"method": "r²SCAN", "program": "dft", "energy_above_hull_meV_per_atom": 81, "magnetic_order": "none"}, "notes_on_the_results": {"notes": ["By Löwdin's projections, Cu's d orbitals hold 9.73 electrons, and dxy + dx²−y² − (dxz + dyz)/2 − dz² is +0.07, with z along the axis of Vzz. These counts move charge from anions to cations, so they compare only between sites with like neighbours, and to about 0.03 electron. A positive imbalance makes Vzz more positive, but uneven p orbitals, which aren't counted, often outweigh it.", "At Mg1, Mg2, Al1 and Al2, a coarser mesh of k-points may change the gradient by up to a quarter, or by 0.04 × 10²¹ V/m² where it is small."]}, "run_times": {"this_property": ["r²SCAN single point with electric field gradients (12 atoms, 1,323 k-points): 11 s on 16 vCPUs (Intel Xeon).", "r²SCAN single point with electric field gradients (12 atoms, 500 k-points): 27 s on 4 vCPUs (Intel Xeon).", "r²SCAN single point (12 atoms, 500 k-points): 31 s on 4 vCPUs (Intel Xeon).", "Together these used 6.8 vCPU-minutes."]}}